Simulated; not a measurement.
{"formula": "Ag2RhF6", "space_group": "P4_2/mnm", "property": "electric field gradients and quadrupole couplings", "method": {"name": "r²SCAN", "program": "dft", "known_error": "In our tests on 74 crystals, none a known magnet or with a U, 83 quadrupole couplings lay typically 10% from the measured ones, but small ones can be far off, and in four salts with nearly degenerate d orbitals Fe's Mössbauer splittings were mostly 1.6 to 3 times too large."}, "notes": ["The gradients are for atoms at rest. Vzz is the tensor's principal value of largest size. A site's number counts its element's sites in the structure's order.", "The gradients are those of the magnetic state, whose order, uneven filling of the orbitals or slight distortion can give a site a gradient or an asymmetry that the structure's symmetry forbids. Where it makes a site's atoms differ, the largest is given.", "The remaining notes are on the crystal's structure and ground state.", "Without a U, r²SCAN can turn an insulating oxide or halide with moments into a metal.", "r²SCAN can give a metal moments that are too large, or that the real one lacks, and can choose the wrong order."], "caution": "Some of these results are doubtful; see the notes after them.", "values": {"sites": {"Ag": {"Vzz_1e21_V_per_m2": 1.32, "asymmetry": 0.73, "Vzz_axis": "at right angles to c"}, "Rh": {"Vzz_1e21_V_per_m2": -9.66, "asymmetry": 0.93}, "F1": {"Vzz_1e21_V_per_m2": 15.8, "asymmetry": 0.68}, "F2": {"Vzz_1e21_V_per_m2": 15.2, "asymmetry": 0.48}}}, "structure": {"cell": {"a": 5.062, "c": 10.425}, "sites": [["Ag", "4e", 0, 0, 0.3369], ["Rh", "2a", 0, 0, 0], ["F", "4f", 0.2708, 0.2708, 0], ["F", "8j", 0.3196, 0.3196, 0.3592]], "relaxed_in": "r²SCAN", "starting_structure": "a calculated one from the Open Quantum Materials Database"}, "ground_state": {"method": "r²SCAN", "program": "dft", "energy_above_hull_meV_per_atom": 0, "magnetic_order": "ferromagnetic"}, "notes_on_the_results": {"notes": ["By Löwdin's projections, Ag's d orbitals hold 9.79 electrons, and dxy + dx²−y² − (dxz + dyz)/2 − dz² is −0.05, with z along the axis of Vzz. These counts move charge from anions to cations, so they compare only between sites with like neighbours, and to about 0.03 electron. A positive imbalance makes Vzz more positive, but uneven p orbitals, which aren't counted, often outweigh it.", "At Rh, F1 and F2, a coarser mesh of k-points may change the gradient by up to a quarter, or by 0.04 × 10²¹ V/m² where it is small.", "Where the asymmetry is near 1, Vzz's sign and axis say little.", "The remaining notes are on the crystal's structure and ground state.", "The ground state leaves out spin–orbit coupling, which is strong on Rh, and can change or remove the moments, and with them the order and any gap."]}, "run_times": {"this_property": ["r²SCAN single point with electric field gradients, 2 runs (18 atoms, spin-polarised): 30 s (384 k-points) and 48 s (726 k-points) on 16 vCPUs (AMD EPYC).", "r²SCAN single point (18 atoms, 400 k-points, spin-polarised): 44 s on 16 vCPUs (AMD EPYC).", "Together these used 33 vCPU-minutes."]}}